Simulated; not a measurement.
{"material": "amorphous SiO₂/largely crystalline HfO₂ with an oxide layer of 50% Pr and 50% W", "family": "dipole layers between amorphous silica and largely crystalline hafnia", "design": {"dopant": "Pr", "codopant": "W", "share": 50}, "added_cations_1e14_per_cm2": {"Pr": 3.63, "W": 3.63}, "method": "Learned potentials made this structure. NEP89 quenched the two films, and PET-MAD relaxed them, and then, with every mass set to 25 u, melted the middle of the stack at 5000 K, held it at 3200 K for 4.5 ps, cooled it to 1400 K in 9 ps and then to 100 K, and relaxed it. r²SCAN in our DFT code at 500 eV (PAW, Γ point, dipole correction) then relaxed it for up to 12 steps, towards 0.12 eV/Å. Atoms tagged 0 stayed where the potentials put them, and those tagged 2 moved as one body. The undoped stacks' and crystalline oxides' values were calculated beforehand in our DFT code, with the same PAW files. A threshold shift is the vacuum step of a blank, which is the same stack with a layer of HfO₂, less this stack's. The learned potential is poor for open 4f shells, so it melted La in place of Pr, and only the DFT relaxation tells the two apart. There Pr is trivalent, with its 4f electrons held in the core, so their levels are left out of the gap.", "check_against_measurements": "This method missed its check: for six elements, differences between mean shifts were 0.32 V off, where 0.25 was allowed and predicting no change gives 0.44. That supports a large change's direction, and not its size. The other quantities are unchecked. No measured shift was compared for Pr. No measured shift was compared for W.", "limits": "There is no silicon channel, gate metal or fixed charge, and the layer was put at the interface by hand. The potentials have no explicit long-range electrostatics. PET-MAD's energies favour large dipoles more than r²SCAN's do, so it probably exaggerates differences between layers. The slab's free faces can set its gap. The melt's height is fixed by an assumed volume for each oxide, which the added thickness mostly repeats.", "note": "This is one small glass. Its step scatters from glass to glass by 0.6 to 1.2 V, depending on the layer, so only the mean of many is a prediction. A state's shares are as our DFT code divides it among the atoms, and another division would give other shares.", "caution": "Some of these results are doubtful; see the notes after them.", "zero_of_the_shifts": "The blank only adds HfO₂ to HfO₂, which should shift nothing, yet its vacuum step lies 0.26 ± 0.05 V from that of the stack with no layer, for an unknown cause. So the zero of these shifts is unsure by about that much, and those from the blank were mostly more negative than the measured ones.", "threshold_shift_of_all_cells_V": {"mean": -0.408, "standard_error": 0.081, "cells": 127, "mean_from_the_stack_with_no_layer": -0.145}, "r2SCAN": {"vacuum_step_hafnia_less_silica_eV": -1.348, "slab_gap_eV": 3.433, "highest_filled_state_shares": {"O": 0.94, "Si": 0.04, "Hf": 0.0, "W": 0.0, "Pr": 0.02}, "lowest_empty_state_shares": {"O": 0.37, "Si": 0.0, "Hf": 0.04, "W": 0.55, "Pr": 0.03}, "threshold_shift_V": -0.24, "largest_force_left_eV_per_angstrom": 0.072, "dopants": {"Pr": {"effective_coordination_number": 5.62, "oxygen_bond_angstrom": 2.404, "share_of_its_oxygens_on_Si": 0.14, "share_of_its_oxygens_on_Hf": 0.33}, "W": {"effective_coordination_number": 4.22, "oxygen_bond_angstrom": 1.804, "share_of_its_oxygens_on_Si": 0.0, "share_of_its_oxygens_on_Hf": 0.39}}, "Si_O_Si_bridges": 47, "oxygens_on_one_Si": 2, "O_O_bonds": 0}, "structure_from_the_learned_potentials": {"cell_angstrom": [10.5, 10.5, 30.0], "elements": "O Si O O Si O O O O O O O Si Si O O Si Si O O Si O O O O O O Si Si O Si Si O Si Si Si O Si O O O Si Si O O O O O Si Si O O Si Si O O O O O O Si O O O O Si O O O O Si O O O O Hf O O Hf O O O O O O O Hf O O O O O O Hf O O O O Hf O O O Hf Hf O O Hf Hf O O O O O O O O Hf O Hf O Hf Hf O Hf O Hf O Hf O Hf Hf O Hf O O Hf O Hf Hf O O Hf O Hf O O O O W Pr Pr O O O Pr Pr O W O O O W O W O O O O O O", "tags": "11101010001001110000010010011111101100010101111100010010000101001011001012222211221111222121212211221211112221111112122212222121211121212221121111111111111111111111111111", "positions_angstrom": [[6.13, 5.668, 11.811], [1.686, 7.896, 12.025], [2.157, 2.77, 9.6], [10.174, 3.996, 5.127], [6.285, 1.909, 11.571], [6.128, 1.006, 5.604], [5.724, 1.772, 10.053], [4.032, 7.667, 8.228], [0.287, 7.834, 7.442], [8.171, 8.088, 7.792], [6.052, 0.405, 12.085], [9.475, 1.37, 5.518], [5.433, 10.312, 6.499], [3.17, 4.06, 9.367], [9.835, 8.434, 9.759], [8.75, 10.155, 11.363], [9.619, 8.668, 8.192], [2.504, 10.096, 6.76], [2.319, 4.42, 5.505], [2.261, 8.677, 5.958], [0.765, 8.012, 5.898], [6.832, 7.052, 9.797], [1.303, 0.606, 6.387], [10.314, 9.224, 5.287], [4.52, 9.597, 10.132], [5.412, 8.695, 6.181], [7.575, 3.194, 5.428], [2.083, 5.065, 11.65], [5.012, 9.706, 11.689], [4.597, 4.135, 10.146], [6.83, 7.091, 11.396], [8.843, 1.147, 10.751], [10.252, 4.048, 9.686], [4.936, 7.294, 6.924], [4.982, 4.522, 11.676], [0.746, 2.996, 10.428], [6.409, 2.52, 7.731], [6.594, 1.3, 8.792], [6.242, 6.45, 7.371], [2.339, 5.274, 10.055], [8.523, 5.543, 8.35], [9.4, 8.687, 11.295], [10.264, 0.127, 6.172], [8.12, 1.097, 9.293], [1.241, 3.675, 11.844], [2.355, 7.952, 13.488], [5.649, 6.784, 16.719], [5.838, 8.262, 11.924], [9.132, 2.937, 5.835], [0.816, 5.0, 5.759], [6.099, 10.469, 7.982], [2.447, 8.161, 10.57], [6.217, 2.586, 6.106], [9.75, 4.507, 8.224], [1.194, 6.309, 12.099], [9.269, 3.171, 7.439], [0.504, 5.069, 7.357], [4.152, 6.164, 6.047], [0.719, 6.55, 5.194], [3.926, 9.724, 12.818], [3.755, 4.588, 6.278], [3.569, 5.008, 12.372], [2.544, 9.824, 8.352], [3.454, 4.271, 7.842], [0.275, 8.704, 12.139], [7.463, 6.754, 8.364], [5.545, 3.137, 12.327], [7.898, 2.157, 11.621], [3.888, 0.28, 6.358], [4.923, 3.544, 5.779], [3.368, 8.766, 9.318], [9.679, 10.195, 7.634], [10.462, 9.559, 19.863], [2.74, 2.423, 22.853], [0.014, 2.415, 23.048], [4.144, 7.665, 23.343], [2.772, 0.666, 24.804], [8.024, 0.667, 24.805], [0.069, 6.334, 20.098], [4.095, 6.219, 18.81], [0.008, 5.912, 23.052], [8.018, 4.166, 24.819], [1.609, 5.097, 19.749], [3.834, 4.19, 21.207], [5.205, 0.63, 17.165], [8.121, 9.085, 18.736], [9.391, 4.162, 23.344], [2.768, 4.164, 24.814], [0.333, 0.66, 24.863], [8.593, 10.254, 16.446], [2.731, 5.909, 22.856], [6.659, 4.016, 21.132], [7.981, 5.909, 22.858], [7.514, 5.686, 20.83], [7.99, 2.425, 22.858], [0.014, 9.41, 23.045], [6.653, 0.012, 20.85], [0.055, 0.513, 17.792], [1.482, 2.414, 24.436], [8.02, 7.663, 24.809], [2.161, 5.618, 17.133], [5.579, 7.669, 24.873], [9.91, 9.022, 17.719], [10.182, 1.434, 19.493], [9.133, 0.636, 13.957], [7.322, 5.773, 18.864], [4.144, 4.166, 23.343], [6.732, 2.418, 24.44], [5.26, 9.414, 23.052], [3.705, 8.654, 16.348], [8.096, 2.041, 19.169], [9.224, 7.543, 21.234], [9.333, 4.862, 20.909], [1.46, 1.151, 20.577], [4.104, 7.757, 21.26], [0.329, 7.663, 24.868], [1.554, 3.739, 17.79], [5.584, 0.666, 24.866], [9.396, 7.661, 23.341], [5.577, 4.166, 24.872], [8.399, 9.338, 20.704], [4.15, 0.668, 23.34], [2.768, 7.662, 24.811], [6.728, 5.915, 24.444], [5.265, 2.418, 23.051], [7.08, 2.071, 20.848], [5.257, 5.917, 23.057], [1.839, 9.643, 20.788], [2.738, 9.413, 22.855], [3.142, 6.015, 20.598], [6.812, 7.564, 18.27], [1.094, 2.94, 16.078], [1.48, 9.41, 24.436], [1.578, 7.528, 20.778], [7.99, 9.413, 22.856], [3.43, 2.306, 20.501], [0.326, 4.161, 24.87], [9.401, 0.662, 23.338], [6.73, 9.414, 24.438], [3.914, 0.384, 21.247], [0.507, 8.874, 16.047], [1.476, 5.91, 24.44], [6.708, 7.833, 20.497], [5.122, 9.296, 20.463], [8.213, 7.514, 16.671], [7.513, 4.585, 16.212], [3.602, 6.167, 15.214], [6.584, 9.539, 14.555], [3.839, 10.04, 17.453], [0.618, 0.867, 15.51], [1.208, 6.888, 15.248], [6.978, 1.868, 15.427], [2.585, 0.525, 16.726], [10.338, 7.137, 18.352], [6.447, 2.738, 17.554], [4.734, 8.035, 14.237], [9.564, 5.929, 14.757], [7.956, 6.122, 15.476], [2.896, 2.647, 18.68], [8.354, 7.532, 11.812], [10.388, 1.647, 10.683], [7.734, 0.313, 15.005], [10.49, 3.206, 18.784], [4.078, 5.784, 16.947], [5.306, 8.924, 18.528], [6.829, 6.573, 14.203], [5.336, 2.147, 19.793], [3.054, 9.674, 19.183], [4.566, 4.111, 16.909], [9.08, 0.774, 21.224]]}, "structure_after_r2SCAN": {"cell_angstrom": [10.5, 10.5, 30.0], "elements": "O Si O O Si O O O O O O O Si Si O O Si Si O O Si O O O O O O Si Si O Si Si O Si Si Si O Si O O O Si Si O O O O O Si Si O O Si Si O O O O O O Si O O O O Si O O O O Si O O O O Hf O O Hf O O O O O O O Hf O O O O O O Hf O O O O Hf O O O Hf Hf O O Hf Hf O O O O O O O O Hf O Hf O Hf Hf O Hf O Hf O Hf O Hf Hf O Hf O O Hf O Hf Hf O O Hf O Hf O O O O W Pr Pr O O O Pr Pr O W O O O W O W O O O O O O", "tags": "11101010001001110000010010011111101100010101111100010010000101001011001012222211221111222121212211221211112221111112122212222121211121212221121111111111111111111111111111", "positions_angstrom": [[6.166, 5.641, 11.833], [1.668, 7.911, 12.058], [2.158, 2.782, 9.605], [10.174, 3.996, 5.127], [6.253, 1.884, 11.571], [6.128, 1.006, 5.604], [5.71, 1.759, 10.047], [4.032, 7.667, 8.228], [0.287, 7.834, 7.442], [8.171, 8.088, 7.792], [6.009, 0.385, 12.095], [9.475, 1.37, 5.518], [5.433, 10.312, 6.499], [3.178, 4.066, 9.372], [9.807, 8.451, 9.766], [8.755, 10.179, 11.401], [9.619, 8.668, 8.192], [2.504, 10.096, 6.76], [2.319, 4.42, 5.505], [2.261, 8.677, 5.958], [0.765, 8.012, 5.898], [6.833, 7.058, 9.806], [1.303, 0.606, 6.387], [10.314, 9.224, 5.287], [4.536, 9.556, 10.144], [5.412, 8.695, 6.181], [7.575, 3.194, 5.428], [2.098, 5.092, 11.648], [4.99, 9.659, 11.715], [4.607, 4.148, 10.15], [6.812, 7.087, 11.412], [8.831, 1.161, 10.763], [10.253, 4.058, 9.685], [4.936, 7.294, 6.924], [4.992, 4.518, 11.687], [0.749, 3.012, 10.434], [6.409, 2.52, 7.731], [6.594, 1.3, 8.792], [6.242, 6.45, 7.371], [2.358, 5.29, 10.052], [8.523, 5.543, 8.35], [9.377, 8.701, 11.304], [10.264, 0.127, 6.172], [8.118, 1.094, 9.301], [1.246, 3.709, 11.836], [2.256, 7.957, 13.561], [5.335, 6.961, 16.979], [5.799, 8.216, 11.994], [9.132, 2.937, 5.835], [0.816, 5.0, 5.759], [6.099, 10.469, 7.982], [2.436, 8.174, 10.594], [6.217, 2.586, 6.106], [9.75, 4.507, 8.224], [1.191, 6.325, 12.076], [9.269, 3.171, 7.439], [0.504, 5.069, 7.357], [4.152, 6.164, 6.047], [0.719, 6.55, 5.194], [3.865, 9.68, 12.802], [3.755, 4.588, 6.278], [3.583, 5.033, 12.373], [2.544, 9.824, 8.352], [3.454, 4.271, 7.842], [0.251, 8.708, 12.144], [7.463, 6.754, 8.364], [5.515, 3.114, 12.329], [7.862, 2.155, 11.619], [3.888, 0.28, 6.358], [4.923, 3.544, 5.779], [3.361, 8.761, 9.329], [9.679, 10.195, 7.634], [10.07, 9.73, 20.153], [2.308, 2.606, 23.12], [-0.418, 2.597, 23.315], [3.712, 7.847, 23.61], [2.34, 0.849, 25.071], [7.592, 0.849, 25.072], [-0.342, 6.502, 20.421], [3.735, 6.406, 19.073], [-0.424, 6.094, 23.319], [7.586, 4.348, 25.086], [1.217, 5.323, 19.972], [3.397, 4.373, 21.468], [4.81, 0.83, 17.414], [7.742, 9.303, 18.98], [8.959, 4.344, 23.611], [2.336, 4.346, 25.081], [-0.099, 0.842, 25.13], [8.298, 10.41, 16.625], [2.299, 6.092, 23.123], [6.227, 4.204, 21.398], [7.549, 6.092, 23.125], [7.1, 5.858, 21.102], [7.559, 2.608, 23.125], [-0.417, 9.592, 23.312], [6.253, 0.203, 21.095], [-0.359, 0.674, 18.094], [1.05, 2.597, 24.703], [7.589, 7.845, 25.076], [1.837, 5.843, 17.336], [5.147, 7.852, 25.14], [9.553, 9.151, 17.986], [9.8, 1.616, 19.785], [8.825, 0.827, 14.152], [7.004, 5.996, 19.143], [3.712, 4.348, 23.61], [6.301, 2.6, 24.707], [4.828, 9.596, 23.319], [3.46, 8.874, 16.44], [7.69, 2.256, 19.426], [8.8, 7.72, 21.509], [8.914, 5.017, 21.234], [1.082, 1.315, 20.833], [3.687, 7.956, 21.516], [-0.103, 7.845, 25.135], [1.13, 3.997, 18.092], [5.152, 0.848, 25.133], [8.964, 7.843, 23.608], [5.145, 4.348, 25.139], [8.001, 9.525, 20.96], [3.718, 0.85, 23.607], [2.337, 7.845, 25.078], [6.296, 6.097, 24.711], [4.833, 2.601, 23.318], [6.669, 2.261, 21.092], [4.825, 6.1, 23.324], [1.465, 9.803, 21.024], [2.306, 9.595, 23.122], [2.743, 6.206, 20.851], [6.447, 7.766, 18.536], [0.634, 3.178, 16.413], [1.049, 9.592, 24.703], [1.17, 7.69, 21.08], [7.558, 9.595, 23.123], [3.029, 2.492, 20.736], [-0.105, 4.344, 25.137], [8.969, 0.844, 23.605], [6.299, 9.597, 24.705], [3.506, 0.55, 21.492], [0.203, 9.013, 16.35], [1.045, 6.092, 24.707], [6.31, 8.039, 20.752], [4.724, 9.482, 20.709], [7.87, 7.692, 16.948], [7.282, 4.73, 16.542], [3.355, 6.325, 15.448], [6.306, 9.672, 14.706], [3.476, 10.189, 17.647], [0.169, 1.073, 15.876], [1.028, 7.126, 15.414], [6.635, 1.982, 15.65], [2.192, 0.666, 16.962], [9.917, 7.294, 18.686], [6.09, 2.859, 17.778], [4.568, 8.089, 14.368], [9.376, 6.131, 15.142], [7.724, 6.26, 15.787], [2.467, 2.87, 18.936], [8.328, 7.555, 11.836], [10.374, 1.674, 10.706], [7.426, 0.46, 15.185], [10.115, 3.398, 19.138], [3.765, 5.968, 17.212], [4.926, 9.12, 18.769], [6.624, 6.645, 14.463], [4.932, 2.334, 20.032], [2.644, 9.806, 19.378], [4.277, 4.3, 17.205], [8.674, 0.966, 21.487]]}, "notes_on_the_results": {"known_limit": "Where our DFT code holds a lanthanide's 4f shell in the core, it uses pslibrary's PAW files with an added f projector. That projector was set by agreement with VASP, so a repeat in VASP isn't wholly independent. "}, "run_times": ["melt and quench of 2 cells with the learned potential PET-MAD, 64 runs (170 atoms): 2,576 to 5,684 s each on 4 vCPUs (AMD EPYC, Intel Xeon).", "r²SCAN relaxation in our DFT code, 128 runs (170 atoms): 158 to 1,750 s each on 16 vCPUs (AMD EPYC, Intel Xeon).", "HSE06 single point in our DFT code, 4 runs (170 atoms): 580 to 999 s each on 16 vCPUs (AMD EPYC, Intel Xeon)."]}